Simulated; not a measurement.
{"formula": "Ag2Zn4Al5", "space_group": "Pbam", "property": "electric field gradients and quadrupole couplings", "method": {"name": "r²SCAN", "program": "dft", "known_error": "In our tests on 74 crystals, 83 quadrupole couplings of various elements lay typically 10% from the measured ones, and within 25% four times in five, though small ones can be far off."}, "notes": ["The gradients are for atoms at rest. Vzz is the tensor's principal value of largest size. A coupling is the size of eQVzz/h, for the isotope's tabulated quadrupole moment Q (Stone, IAEA, INDC(NDS)-0833, 2021). A site's number counts its element's sites in the structure's order."], "caution": "Some of these results are doubtful; see the notes after them.", "values": {"sites": {"Ag": {"Vzz_1e21_V_per_m2": -2.89, "asymmetry": 0.11}, "Zn1": {"Vzz_1e21_V_per_m2": null}, "Zn2": {"Vzz_1e21_V_per_m2": 1.29, "asymmetry": 0.8, "isotope": "67Zn", "quadrupole_coupling_size_MHz": 3.8, "highest_NQR_line_MHz": 1.04}, "Al1": {"Vzz_1e21_V_per_m2": -0.69, "asymmetry": 0.98, "isotope": "27Al", "quadrupole_coupling_size_MHz": 2.44, "highest_NQR_line_MHz": 0.649}, "Al2": {"Vzz_1e21_V_per_m2": -0.56, "asymmetry": 0.14, "Vzz_axis": "at 53° to its shortest bond (to Zn)", "isotope": "27Al", "quadrupole_coupling_size_MHz": 1.99, "highest_NQR_line_MHz": 0.594}, "Al3": {"Vzz_1e21_V_per_m2": 1.08, "asymmetry": 0.14, "Vzz_axis": "towards a neighbouring Al", "isotope": "27Al", "quadrupole_coupling_size_MHz": 3.84, "highest_NQR_line_MHz": 1.15}}}, "structure": {"cell": {"a": 6.129, "b": 14.905, "c": 3.884}, "sites": [["Ag", "4g", 0.0271, 0.2865, 0], ["Zn", "4g", 0.0987, 0.8822, 0], ["Zn", "4g", 0.1975, 0.5466, 0], ["Al", "2b", 0, 0, 0.5], ["Al", "4h", 0.095, 0.4156, 0.5], ["Al", "4h", 0.1956, 0.1765, 0.5]], "relaxed_in": "r²SCAN", "starting_structure": "a calculated one from the Alexandria database"}, "ground_state": {"method": "r²SCAN", "program": "dft", "energy_above_hull_meV_per_atom": 96, "magnetic_order": "none"}, "notes_on_the_results": {"notes": ["In 10²¹ V/m², Vzz comes out as +0.64 (asymmetry 0.22) at Zn1. That isn't given as a value, since it changes much with the k-points.", "At Al1, a coarser mesh of k-points changes the gradient by 14%.", "At Al2, a coarser mesh of k-points changes the gradient by 13%.", "By Löwdin's projections, Al1's p orbital along the axis of Vzz holds 0.92 electrons, and the two across it 0.96 each on average; Al2's p orbital along the axis of Vzz holds 0.87 electrons, and the two across it 0.93 each on average; Al3's p orbital along the axis of Vzz holds 0.74 electrons, and the two across it 0.87 each on average. These counts move charge from anions to cations, so they compare only between sites with like neighbours, and to about 0.03 electron. In our tests an imbalance of under 0.2 electron followed the gradient poorly.", "At Ag and Zn2, a coarser mesh of k-points may change the gradient by up to a quarter, or by 0.04 × 10²¹ V/m² where it is small.", "Where the asymmetry is near 1, Vzz's sign and axis say little."]}, "run_times": {"this_property": ["r²SCAN single point with electric field gradients, 2 runs (22 atoms): 23 s (264 k-points) and 39 s (576 k-points) on 16 vCPUs (Intel Xeon).", "r²SCAN single point (22 atoms, 264 k-points): 33 s on 16 vCPUs (Intel Xeon).", "Together these used 25 vCPU-minutes."]}}